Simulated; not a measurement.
{"formula": "FeNbO4", "space_group": "C2/m", "property": "surface energy and band edges", "of": {"face": "(0 0 1)", "termination": "O, with O at 0.08 Å and FeO at 0.39 Å beneath it as cut"}, "method": {"name": "r²SCAN+U (U = 2.5 eV on Fe) on a slab, with HSE06 for the band edges that are marked so", "program": "dft", "known_error": "Magnets with a gap are untested, and on ten faces of other crystals ionisation energies were on average 0.8 eV too low in r²SCAN and 0.4 eV off in HSE06, and up to 1.7 and 1.1 too low. No slab in those tests had a U."}, "notes": ["The slab was started in the crystal's magnetic order, and no other was tried at the face.", "The band edges are the crystal's own, and leave out the face's states in the gap.", "The moments are sizes, for each element's outermost atoms, however deep those lie. Each is within a sphere whose radius is about 0.4 of its atom's shortest bond, so a change in that bond at the face changes the value by that alone.", "The cut breaks 8.3 Fe–O (2.15 Å) and 8.3 Nb–O (2.31 Å) bonds per nm², for the two new faces together.", "With a U, the d or f electrons at a face may have several states, and no other was sought.", "The slab is bare and stoichiometric. A learned potential (PET-OMat) chose its cut and starting positions, from which r²SCAN+U relaxed it, with its middle held. A reconstruction may have been missed.", "The remaining notes are on the crystal's structure and ground state.", "In our tests on oxides, the gap in r²SCAN with a U missed measured ones by 0.5 eV on average, and was about as often too wide as too narrow.", "r²SCAN+U can choose the wrong magnetic order, or give one to a crystal that really has none."], "values": {"surface_energy_J_per_m2": 0.69, "ionisation_energy_eV": 7.01, "electron_affinity_eV": 4.3, "ionisation_energy_hse06_eV": 7.73, "electron_affinity_hse06_eV": 4.05, "gap_at_face_eV": 2.44, "filled_surface_states_above_valence_top_eV": 0.27, "tensile_surface_stress_averaged_over_directions_N_per_m": 4.0, "outer_atoms_move_out_from_slab_middle_A": {"O": 0.02}, "moment_within_spheres_of_topmost_atoms_μB": {"Fe": 3.88}, "their_moment_within_spheres_in_the_crystal_μB": {"Fe": 3.93}}, "structure": {"cell": {"a": 12.549, "b": 3.838, "c": 6.694, "beta": 107.55}, "sites": [["Fe", "4i", 0.1985, 0, 0.3103], ["Nb", "4i", 0.1032, 0, 0.7279], ["O", "4i", 0.054, 0, 0.3657], ["O", "4i", 0.137, 0, 0.0091], ["O", "4i", 0.2568, 0, 0.6472], ["O", "4i", 0.3651, 0, 0.2988]], "relaxed_in": "r²SCAN+U (U = 2.5 eV on Fe)", "starting_structure": "a calculated one from the Materials Project", "slab": {"atoms": 72, "thickness_A": 19.1, "surface_cell": {"a": 6.56, "b": 7.68, "gamma": 73.0}}}, "ground_state": {"method": "r²SCAN+U", "program": "dft", "energy_above_hull_meV_per_atom": 0, "magnetic_order": "antiferromagnetic"}, "run_times": {"this_property": ["The learned potential PET-OMat, first guess at the structure, which DFT may not use (24 atoms): 9 s on 4 vCPUs (AMD EPYC).", "The learned potential PET-OMat, screening and relaxations of candidate slabs, 5 runs: from 11 s (at most 96 atoms) to 8.2 min (at most 96 atoms, 12 faces) on 16 vCPUs (AMD EPYC), summing to 17 min.", "r²SCAN+U relaxation in a fixed cell, 8 runs (spin-polarised, cell with vacuum): from 29 s (48 atoms, 9 k-points, 6 steps) to 8.8 min (216 atoms, 3 k-points, 6 steps) on 16 vCPUs, summing to 30 min.", "r²SCAN+U single point, 15 runs (spin-polarised): from 6 s (24 atoms, 48 k-points) to 5.5 min (216 atoms, 3 k-points, cell with vacuum) on 16 vCPUs, summing to 18 min.", "r²SCAN+U single point with band energies, 5 runs (spin-polarised): from 8 s (24 atoms, 24 k-points, bands at 1 k-point) to 4.7 min (216 atoms, 3 k-points, bands at 11 k-points, cell with vacuum) on 16 vCPUs, summing to 14 min.", "HSE06 single point with band energies (24 atoms, 24 k-points, bands at 4 k-points, spin-polarised): 64 s on 16 vCPUs (Intel Xeon).", "HSE06 single point, 4 runs (spin-polarised, cell with vacuum): from 56 s (48 atoms, 4 k-points) to 18 min (144 atoms, 2 k-points) on 16 vCPUs, summing to 34 min.", "Together these used 30 vCPU-hours.", "These runs were for 4 cuts of its faces together."]}}